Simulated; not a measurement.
{"formula": "Sb2TeS2", "space_group": "C2/m", "property": "large polarons", "method": {"name": "r²SCAN+rVV10, by Fröhlich's model and Feynman's solution of it, from the band masses, the Born charges and the vibrations at Γ, with the response to a field in r²SCAN", "program": "dft", "known_error": "In our tests on six simple semiconductors and halides, the electrons' coupling lay within 20% of the value that follows from measurements in five (listed by Devreese, arXiv:cond-mat/0004497) and was half of it in CuCl (whose measured phonon we took from memory), and holes, edges of d or f bands and compounds of Pb, Bi or Po weren't tested."}, "notes": ["Spin–orbit coupling is left out. Where an edge is made of the levels of Sb or Te, other than s levels, it can change that carrier's mass severalfold, and the other values change with the mass.", "Masses are in electron masses, at the polar phonons' energy from each band edge, and α is the Fröhlich coupling. The model leaves out short-range forces, which can trap a carrier whatever its α.", "Here k is in the reciprocal vectors of the cell that is given.", "The remaining notes are on the crystal's structure and ground state.", "Without spin–orbit coupling, a narrow gap in r²SCAN+rVV10 of a compound of Sb, Te, Hg or Tl can be too wide as well as too narrow.", "With spin–orbit coupling a gap in r²SCAN+rVV10 is usually too narrow, so it needn't be nearer the real one than the gap without."], "caution": "Some of these results are doubtful; see the notes after them.", "values": {"electron_frohlich_coupling": 0.918, "electron_polaron_binding_meV": 19, "electron_polaron_mass_m_e": 0.59, "hole_frohlich_coupling": null, "hole_polaron_binding_meV": null, "hole_polaron_mass_m_e": null, "mean_longitudinal_polar_phonon_meV": 21}, "structure": {"cell": {"a": 20.383, "b": 3.92, "c": 8.833, "beta": 121.27}, "sites": [["Sb", "4i", 0.1386, 0, 0.3839], ["Sb", "4i", 0.3423, 0, 0.1831], ["Te", "4i", 0.2728, 0, 0.7183], ["S", "4i", 0.0875, 0, 0.8503], ["S", "4i", 0.4202, 0, 0.5122]], "relaxed_in": "r²SCAN+rVV10", "starting_structure": "a calculated one from the Alexandria database"}, "ground_state": {"method": "r²SCAN+rVV10", "program": "dft", "energy_above_hull_meV_per_atom": 115, "magnetic_order": "none"}, "notes_on_the_results": {"notes": ["ε∞ is 11.83 and ε₀ is 39.9, and 1/ε∞ − 1/ε₀, as a mean over directions, is 0.0532. The longitudinal polar modes that screen most lie between 11 and 37 meV. One mean stands for them only roughly.", "Electrons, at a point near k = (0.34, 0, 0.31): the conductivity mass is 0.49, and α uses ⟨√m⟩² = 0.44. Summed over the polar modes, α is 0.92, and with a mean phonon of 21 meV the length √(ħ/2mω) is 20.3 Å. The polaron is bound by 19.5 meV, and its mass is 0.59. With the band's anisotropy, the coupling adds to the polaron's mass, to first order, as α = 1.02 would in a round band. By direction and band, the masses run from about 0.24 to 0.77 or more, so one mass stands for them only roughly.", "Holes, at the zone-boundary point k = (1, 0, −0.5): the conductivity mass is 0.63, and α uses ⟨√m⟩² = 1.3. Summed over the polar modes, α is 1.55, and with a mean phonon of 20 meV the length √(ħ/2mω) is 12.0 Å. The polaron is bound by 32.2 meV, and its mass is 1.1. With the band's anisotropy, the coupling adds to the polaron's mass, to first order, as α = 2.82 would in a round band. By direction and band, the masses run from about 0.25 to 8.0 or more, so one mass stands for them only roughly. The conductivity mass and the polaron's mass are unsure, since they depend on how the band is interpolated and averaged between the calculated directions. None of these numbers for the holes counts as a value, since in r²SCAN+rVV10 another valley, or a flat stretch of the band, lies within 0.05 eV of their edge, and the model leaves that out. By another interpolation of the bands, summed over the whole zone with any other valleys, the conductivity mass is about 0.57 instead.", "Each band within 0.12 eV of an edge is calculated out to 0.4 Å⁻¹ from it, and interpolated smoothly between the calculated directions. The conductivity mass is from the carriers' mean squared speed in those bands, by Boltzmann's weights. Their kT is set to two fifths of the phonons' energy, so that a parabolic band's current would be carried at that energy.", "For the coupling and the range of masses, a band is taken as a parabola in each direction, which understates α and the polaron's mass where it flattens further out. Where it doesn't reach the phonons' energy, the parabola is fitted where it comes nearest to that, and is rough. In the coupling, a split-off band counts by its Boltzmann factor at 300 K, or is left out if it's over 0.04 eV away and flat in some direction. A polaron's mass is the conductivity mass times the factor that Feynman's whole solution gives for the ellipsoid that best fits its band.", "With so narrow a calculated gap, ε∞ and a light band's mass can be far off, and the polarons' values with them.", "The remaining notes are on the crystal's structure and ground state.", "The crystal's relaxation moved far from the starting structure.", "Another structure of this formula, one built by analogy with a form of Sb₂TeSe₂, in space group R3m, whose strongest bonds, judged by their lengths, form layers, lies 72 meV per atom below the crystal."]}, "run_times": {"this_property": ["r²SCAN+rVV10 finite-difference Γ-point phonons with their ground state (10 atoms, 160 k-points): 3.2 min on 16 vCPUs (Intel Xeon).", "r²SCAN DFPT permittivity and Born charges with their ground state (10 atoms, 160 k-points, 480-point k-mesh for the density and further k-points of its own for the field's response): 4.8 min on 16 vCPUs (AMD EPYC).", "r²SCAN+rVV10 single point with band energies, 4 runs (10 atoms, 80 k-points): from 4 s (bands at 22 k-points) to 30 s (bands at 196 k-points) on 16 vCPUs, summing to 54 s.", "r²SCAN+rVV10 single point with band energies (10 atoms, 80 k-points, bands at 11 k-points): 10 s on 4 vCPUs (Intel Xeon).", "Together these used 2.4 vCPU-hours."]}}